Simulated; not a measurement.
{"formula": "C12H12F3NO3S", "space_group": "P1", "property": "Bader charges", "method": {"name": "r²SCAN+rVV10, with Bader's analysis of the density", "program": "our DFT code", "known_error": "In our tests on over 100 crystals, our DFT code's and VASP's mean charges of an element differed by 0.01 e in the median, and by about 0.3 e at most, in perchlorates, where our DFT code's match a calculation with all the electrons."}, "notes": ["Sites are numbered by element in the order of the structure's list, and are given only where an element's atoms differ by 0.05 e or more.", "A Bader charge is not an oxidation state: in a salt it's usually smaller, and in an alloy it also counts how the atoms share the space.", "Our own script averages the atoms' charges, and gives any maximum of the density on a bond between two like atoms of a non-metal or metalloid to those atoms.", "The remaining notes are on the crystal's structure and ground state.", "In a crystal of molecules, the gap in r²SCAN+rVV10 was typically 35 to 45% narrower than by G₀W₀ in our tests."], "caution": "The crystal's structure or ground state is in some doubt; see the notes after the results.", "values": {"mean_charges_e": {"C": 0.28, "H": 0.07, "O": -1.32, "N": -1.37, "S": 3.12, "F": -0.68}, "charges_of_unlike_sites_e": {"C1": -0.21, "C2": -0.01, "C3": 0.31, "C4": 1.8, "C5": 0.01, "C6": -0.02, "C7": 0.06, "C8": 1.5, "C9": -0.01, "C10": -0.01, "C11": -0.02, "C12": -0.01, "H1": 0.09, "H2": 0.11, "H3": 0.06, "H4": 0.11, "H5": 0.04, "H6": 0.06, "H7": 0.07, "H8": 0.09, "H9": 0.03, "H10": 0.04, "H11": 0.11, "H12": 0.08, "O1": -1.23, "O2": -1.38, "O3": -1.36}, "mean_basin_volumes_Å3": {"C": 8.9, "H": 6.2, "O": 17.7, "N": 11.1, "S": 5.7, "F": 15.2}}, "structure": {"cell": {"a": 4.902, "b": 6.372, "c": 10.794, "alpha": 83.55, "beta": 74.28, "gamma": 67.28}, "sites": [["C", "1a", 0, 0, 0], ["C", "1a", 0.0169, 0.1669, 0.0674], ["C", "1a", 0.0834, 0.349, 0.7202], ["C", "1a", 0.1921, 0.3816, 0.4787], ["C", "1a", 0.1466, 0.7701, 0.0236], ["C", "1a", 0.1835, 0.1008, 0.1596], ["C", "1a", 0.3301, 0.311, 0.5927], ["C", "1a", 0.3136, 0.9474, 0.6797], ["C", "1a", 0.3108, 0.7075, 0.117], ["C", "1a", 0.3345, 0.8706, 0.1854], ["C", "1a", 0.5177, 0.0555, 0.5887], ["C", "1a", 0.52, 0.803, 0.2833], ["H", "1a", 0.1601, 0.3964, 0.795], ["H", "1a", 0.1367, 0.6433, 0.9682], ["H", "1a", 0.2018, 0.2293, 0.2112], ["H", "1a", 0.4631, 0.4154, 0.5894], ["H", "1a", 0.3722, 0.8202, 0.3809], ["H", "1a", 0.4253, 0.5284, 0.1356], ["H", "1a", 0.5958, -0.0184, 0.4934], ["H", "1a", 0.7189, 0.0141, 0.6257], ["H", "1a", 0.679, 0.6267, 0.2718], ["H", "1a", 0.6502, 0.9118, 0.2753], ["H", "1a", 0.8632, 0.4782, 0.7143], ["H", "1a", 0.9053, 0.3452, 0.0459], ["O", "1a", 0.3578, 0.7467, 0.6927], ["O", "1a", 0.5755, 0.3062, 0.9051], ["O", "1a", 0.731, 0.8995, 0.8503], ["N", "1a", 0.0613, 0.123, 0.7477], ["S", "1a", 0.8056, 0.0825, 0.8781], ["F", "1a", 0.4104, 0.3428, 0.3668], ["F", "1a", 1.0158, 0.2653, 0.4719], ["F", "1a", 1.015, 0.6037, 0.4796]], "relaxed_in": "r²SCAN+rVV10", "starting_structure": "a measured one from the Crystallography Open Database"}, "ground_state": {"method": "r²SCAN+rVV10", "program": "our DFT code", "energy_above_hull_meV_per_atom": 260, "magnetic_order": "none"}, "notes_on_the_results": {"notes": ["The remaining notes are on the crystal's structure and ground state.", "The crystal's relaxation moved far from the starting structure.", "Its volume ends 10% smaller than in the measured structure from which it began. The calculation leaves out thermal and zero-point expansion."]}, "run_times": {"this_property": ["Our DFT code, r²SCAN+rVV10 single point with Bader charges (32 atoms, 140 k-points): 63 s on 16 vCPUs (Intel Xeon)."]}}